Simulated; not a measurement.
{"formula": "La2Ru2Al", "space_group": "Cmce", "property": "Mössbauer parameters", "of": {"nucleus": "99Ru"}, "method": {"name": "r²SCAN", "program": "dft", "known_error": "In our tests its isomer shifts missed 11 measured ones by 0.06 mm/s on average, of a range of 1.9."}, "notes": ["The parameters are for atoms at rest. Velocities are for the γ ray of 89.4 keV. The coupling is eQVzz, for the excited level's tabulated quadrupole moment Q of +231 mb (Stone, IAEA, INDC(NDS)-0833, 2021).", "The isomer shift is against Ru metal, from the density at the nucleus by a straight line that is fitted to the measured shifts of 11 sites. Four of those are complex ions, which we calculated in salts of our own choice. We haven't compared this nucleus's calculated couplings with measured ones."], "values": {"sites": {"Ru": {"isomer_shift_mm_per_s": -0.11, "quadrupole_coupling_mm_per_s": -1.26, "Vzz_1e21_V_per_m2": -16.2, "asymmetry": 0.55, "Vzz_axis": "at 34° to its shortest bond (to Al)"}}}, "structure": {"cell": {"a": 6.004, "b": 10.694, "c": 6.901}, "sites": [["La", "8f", 0, 0.1575, 0.427], ["Ru", "8e", 0.25, 0.3971, 0.25], ["Al", "4a", 0, 0, 0]], "relaxed_in": "r²SCAN", "starting_structure": "a guess, made by putting other elements into another crystal's structure, and relaxing or resizing it with learned potentials"}, "ground_state": {"method": "r²SCAN", "program": "dft", "energy_above_hull_meV_per_atom": 30, "magnetic_order": "none"}, "notes_on_the_results": {"notes": ["By Löwdin's projections, Ru's d orbitals hold 7.58 electrons, and dxy + dx²−y² − (dxz + dyz)/2 − dz² is +0.07, with z along the axis of Vzz. These counts move charge from anions to cations, so they compare only between sites with like neighbours, and to about 0.03 electron. A positive imbalance makes Vzz more positive, but uneven p orbitals, which aren't counted, often outweigh it."]}, "run_times": {"this_property": ["r²SCAN single point with electric field gradients, 2 runs (10 atoms): 11 s (864 k-points) and 18 s (1,944 k-points) on 16 vCPUs (AMD EPYC).", "r²SCAN single point (10 atoms, 448 k-points): 36 s on 4 vCPUs (AMD EPYC).", "Together these used 10 vCPU-minutes."]}}